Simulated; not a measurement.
{"formula": "NaLuS2", "space_group": "R-3m", "property": "the gap and the moments in a hybrid functional", "method": {"name": "a hybrid functional, starting from the crystal as relaxed in r²SCAN", "program": "dft", "settings": {"hybrid": "r2SCANh"}, "run_in": "r²SCANh", "as_run": ["The DFT code calculated the crystal as relaxed in r²SCAN, with no atom moved, in r²SCANh, which has 10% exact exchange at every range, with the rest of exchange and correlation from r²SCAN."], "in_general": "Bands and any moments are made self-consistent in the hybrid from the ground state's magnetic order, with atoms held and without spin–orbit coupling. The less a crystal screens, the more exact exchange it needs. In our tests against 125 nonmagnetic solids' measured gaps, HSE06 was mostly nearer where PBE0 gave under 5 eV, which averaged 0.5 too wide. PBE0 was nearer above. Beyond 6.5 eV both fell short. The DFT code gives the levels and the moments, and our own scripts find the band edges among them."}, "notes": ["The DFT code calculated the crystal as relaxed in r²SCAN, with no atom moved, in r²SCANh, which has 10% exact exchange at every range, with the rest of exchange and correlation from r²SCAN."], "structure": {"cell": {"a": 3.886, "c": 19.825}, "sites": [["Na", "3a", 0, 0, 0], ["Lu", "3b", 0, 0, 0.5], ["S", "6c", 0, 0, 0.2414]], "relaxed_in": "r²SCAN", "starting_structure": "a measured one from the Crystallography Open Database"}, "values": {"band_gap_by_r²SCANh_in_eV": 3.3}, "notes_on_the_results": {"notes": ["Band gap (r²SCANh): 3.30 eV, indirect, from Γ to the zone-boundary point k = (0, 0.5, 1). The least direct gap is 4.33 eV, at the zone-boundary point k = (0, 0.5, 1). r²SCAN's own gap is 2.68 eV, and its least direct gap is 3.67 eV. Here k is in the reciprocal axes of the conventional cell."]}, "run_times": {"this_calculation": ["r²SCANh single point with band energies (4 atoms, 108 k-points, bands at 2 k-points): 12 s on 16 vCPUs (AMD EPYC)."]}}